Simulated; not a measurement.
{"title": "GeBr₂ leaving (*Ge)₂GeBr₂, on Ge(100)-(2×1), with one Br on each dimer atom (after 1 Br₂)", "sort": "desorption of a product", "process": "chemical etching, by neutral molecules or atoms in a vacuum, with no ions, light or solvent", "equation": "(*Ge)₂GeBr₂ → the surface without it + GeBr₂(g)", "notation": "A star marks an atom that is bound to the rest of the solid, a dot a dangling bond, and (g) one molecule or atom in the gas.", "surface": "Ge(100)-(2×1), with one Br on each dimer atom. It was made from the H-ended face, with Br in place of each H. The surface had already been through (*Ge)₂(*GeBr)GeBr + Br₂(g) → (*Ge)₂GeBr₂ + *GeBr₂. Each earlier step gave the lowest such product that a search found, whatever its barrier. Br81 also leans on Ge52, at 2.7 Å, which the site's formula leaves out.", "series": [{"series": "A surface atom desorbs with its end groups (the atom's end groups: Br₂; the atom's bonds to the solid: 2; the earlier steps: 1 × Br₂; what leaves with it: Br₂)", "what_changes": "the surface and its site", "here": "Ge(100)-(2×1), with one Br on each dimer atom; site 1; (*Ge)₂GeBr₂"}, {"series": "A surface atom desorbs with its end groups (the surface: Ge(100)-(2×1), with one X on each dimer atom; the site: 1; the atom's end groups: X₂; the atom's bonds to the solid: 2; the earlier steps: 1 × X₂; what leaves with it: X₂)", "what_changes": "the halogen X", "here": "Br"}], "method": {"slab": "The slab was cut from the bulk crystal, with 7 atomic layers and an H-capped back. The lowest 2 layers and their H are held. For this record DFT relaxed all but the 32 held atoms of the slab's 82 (Ge₅₆H₁₆Br₁₀), in a periodic cell of 11.31 by 11.31 Å at 90° (1.28 nm²) that is 27.5 Å high. The cell's sides and the held atoms' places were set beforehand, with our DFT code, another plane-wave PAW code.", "dft": "Plane-wave PAW DFT in VASP 6.6.1, with a cutoff of 500 eV, a 2×2 mesh of k-points shifted from Γ by 0.5 and 0.5 of a step, Gaussian smearing of 0.01 eV and a dipole correction. Each gas is one molecule in a box, at the same cutoff. The PAW datasets are VASP's Br_GW, Ge_GW, Ge_d and H_GW, whose projectors are applied in real space on slabs. Of an element's two, the one with the d shell as valence is for its atoms in the bonds that the search named, those that leave, those bound to N, O or F before the step, and a gas's. Structures were converged on r²SCAN+rVV10's own forces, to 0.045 eV/Å unless a doubt says otherwise, by our optimiser, in which a learned potential only chooses the next point. Each energy is then a single point from a fresh start, with its total moment held at a whole number. Where a closed shell on a slab had orbitals that polarise easily, or a narrow gap, a start with opposed moments was tried too, and a triplet if that won, if the gap was narrow or, in r²SCAN+rVV10, if one atom had filled and empty levels close together. A molecule with a small gap was tried at other total moments. Other methods began from r²SCAN+rVV10's moments, and on a slab kept an open shell's total. The lowest state is given, and that search can miss a lower one. The values in HSE06-D3(BJ), rev-vdW-DF2 and RPBE are such single points on r²SCAN+rVV10's structures, and not those methods' own minima or saddles. RPBE has no dispersion term, so can put a state that dispersion binds, as it does a large adsorbed molecule, far too high. Short launches in RPBE start each run, seed its spins, and print the charges of r²SCAN+rVV10's orbitals, which they then hold still. Their energies and forces, of which VASP can warn, aren't used. HSE06's exact exchange is on VASP's coarser grid (PRECFOCK = Fast), which by an estimate puts about 1% of such cases off by 0.02 to 0.05 eV, or over 10% of a small value.", "search": "Paths were searched with the potential PET-MAD (PET-MAD-S 1.6, learned from r²SCAN without spin), with D3(BJ) added. From 2 choices of reacting atoms it relaxed 112 poses with the bonds half made, tried to climb from 16 of them to saddles, and drove the bonds from 10 other starts, and found 9 paths, repeats included. The choices were of these sorts: directly; with its two neighbours drawn together. 4 of the lowest paths were then tried in DFT. The record gives the lowest, preferring those without side reactions. Each saddle has a negative curvature in DFT, and was followed down on both sides. A lower path, or another reaction altogether, may exist. Beside those counts, a second search from 40 new starts, with another learned potential, offered DFT two further paths. The path that is given came from it. The lowest product was also sought by a second search, from new starts.", "zero_point_terms": "They are harmonic, from the vibrations of 11 atoms at and around the reacting bonds, with all the others held. DFT's are from central differences of 0.03 Å, which soften the turning of an X–H, so that a free H₂'s or HF's reads up to about 200i cm⁻¹. "}, "known_errors": ["Against seven measured activation energies of eliminations from silanes, halodisilanes and germanes in the gas, r²SCAN+rVV10 with zero-point terms was off by 0.18 eV on average (8%), and missed our mark on the changes between like reactions (0.28 eV off, or about 100% of their mean size). On those molecules ωB97M-V (7%) and CCSD(T) (5%) met our marks. Taking SiF₂, SiCl₂, GeCl₂ or GeBr₂ out of a whole dimer on a perfect (100) terrace needed about twice the energy that their measured desorption temperatures imply (2.1 eV or 93% more, for an assumed prefactor of 10¹⁴ per second), which missed our mark, so a real face probably loses them by another route. These checks, and any counts of repeated searches, are from calculations in our DFT code, another code. The quickest 26 of 28 steps that were searched afresh in both codes had the same sort of outcome, though in one a search found only a part of the path. Their r²SCAN+rVV10 barriers and other energies differed by a mean 0.018 eV (under 2%), and by at most 0.05 eV but for two reaction energies (0.13 and 0.28 eV), whose searches probably found different products. The other 2 weren't compared.", "In a random 44 steps with a whole barrier, a harder search from another seed moved that by a mean 0.04 eV (3%), and lowered no highest saddle by over 0.05 eV, but in two it found only a barrier 0.3 or 0.5 eV (5 or 48%) higher. Of eight with a partial or stray path, it lowered one by 1.05 eV (75% of those barriers' mean). Of 11 with no barrier, it gave a saddle in one. ", "Energies are electronic ones, extrapolated to no smearing, with no zero-point, thermal or entropy terms and no spin–orbit coupling. They hold for this slab and coverage, and the slab's size wasn't varied for this case.", "A surface that earlier steps prepared may not be in its lowest form. "], "doubts": ["Some of these results are doubtful; see the notes after them."], "reacting_bonds": {"mechanism_searched": "The reacting Ge atom and its Br₂ are drawn away from every atom that holds them.", "site_and_mechanism": "directly", "bonds_to_break": ["Ge49–Ge41", "Ge49–Ge42"]}, "outcome": "One saddle was found on the path.", "values": [{"quantity": "barrier", "definition": "The energy of the saddle less that of the surface before the step. The path itself starts 0.18 eV above the latter, and no barrier between those two was calculated.", "eV": {"r²SCAN+rVV10": 0.67, "HSE06-D3(BJ)": 0.67, "rev-vdW-DF2": 0.51, "RPBE": 0.43}, "agreement": "The slab's 3 methods with dispersion span 0.16 eV, or 24% of r²SCAN+rVV10's value.", "zero_point_term_to_add_eV": {"r²SCAN+rVV10": -0.03}}, {"quantity": "reverse barrier", "definition": "The energy of the saddle less that of the path's end.", "eV": {"r²SCAN+rVV10": 0.56, "HSE06-D3(BJ)": 0.36, "rev-vdW-DF2": 0.77, "RPBE": 2.02}, "agreement": "The slab's 3 methods with dispersion span 0.41 eV, or 73% of r²SCAN+rVV10's value.", "zero_point_term_to_add_eV": {"r²SCAN+rVV10": 0.03}}, {"quantity": "largest rise", "definition": "Each method's own largest rise from one state to a later one, between the reactants and the products, among the states that it calculated. In r²SCAN+rVV10 it's from the surface before the step to the saddle.", "eV": {"r²SCAN+rVV10": 0.67, "HSE06-D3(BJ)": 0.82, "rev-vdW-DF2": 0.51, "RPBE": 0.43}, "agreement": "The slab's 3 methods with dispersion span 0.31 eV, or 46% of r²SCAN+rVV10's value.", "zero_point_term_to_add_eV": {"r²SCAN+rVV10": -0.03}}, {"quantity": "reaction energy", "definition": "The energy of the products apart less that of the surface before the step. It's negative where the step releases energy. The surface after is the lowest of 2 relaxed forms.", "eV": {"r²SCAN+rVV10": 0.45, "HSE06-D3(BJ)": 0.82, "rev-vdW-DF2": 0.07, "RPBE": -1.82}, "agreement": "The slab's 3 methods with dispersion agree on the sign, and span 0.75 eV, or 167% of r²SCAN+rVV10's value. RPBE, without dispersion, has the opposite sign to r²SCAN+rVV10.", "zero_point_term_to_add_eV": {"r²SCAN+rVV10": -0.06}}, {"quantity": "reaction energy before anything leaves", "definition": "The energy of the path's end less that of the surface before the step.", "eV": {"r²SCAN+rVV10": 0.11, "HSE06-D3(BJ)": 0.32, "rev-vdW-DF2": -0.27, "RPBE": -1.59}, "agreement": "The slab's 3 methods with dispersion disagree on the sign, and span 0.59 eV, or 536% of r²SCAN+rVV10's value. RPBE, without dispersion, has the opposite sign to r²SCAN+rVV10.", "zero_point_term_to_add_eV": {"r²SCAN+rVV10": -0.06}}, {"quantity": "desorption energy of what leaves", "definition": "The energy of the products apart less that of the path's end. It includes the surface's relaxation afterwards, and no barrier to it was searched for.", "eV": {"r²SCAN+rVV10": 0.34, "HSE06-D3(BJ)": 0.5, "rev-vdW-DF2": 0.34, "RPBE": -0.23}, "agreement": "The slab's 3 methods with dispersion agree on the sign, and span 0.16 eV, or 47% of r²SCAN+rVV10's value. RPBE, without dispersion, has the opposite sign to r²SCAN+rVV10.", "zero_point_term_to_add_eV": {"r²SCAN+rVV10": -0.01}}], "rate_constants": {"about": "log₁₀ of rates in s⁻¹ over one saddle at one site, by harmonic transition-state theory. Each takes its method's energies, and r²SCAN+rVV10's quantum vibrations of the atoms that the zero-point terms cover, with those under 50 cm⁻¹ raised to that. The spread is that of the methods with dispersion. It isn't the whole error, since tunnelling, other paths, anharmonic motion and the other atoms' entropy are left out. None is given where a barrier is too low for the theory, or from a molecule that the method binds by under 3kT. They haven't been checked against measurements, and aren't rates of growth or etching.", "tables": [{"of": "From the surface before the step over the saddle. ", "rates": [{"celsius": 25, "log10_per_second": {"r²SCAN+rVV10": 1.7, "HSE06-D3(BJ)": 1.6, "rev-vdW-DF2": 4.4, "RPBE": 5.7}, "spread_in_decades": 2.8}, {"celsius": 250, "log10_per_second": {"r²SCAN+rVV10": 6.5, "HSE06-D3(BJ)": 6.4, "rev-vdW-DF2": 8.0, "RPBE": 8.8}, "spread_in_decades": 1.6}, {"celsius": 600, "log10_per_second": {"r²SCAN+rVV10": 9.1, "HSE06-D3(BJ)": 9.0, "rev-vdW-DF2": 10.0, "RPBE": 10.4}, "spread_in_decades": 1.0}]}, {"of": "Backwards from the path's end over the saddle. ", "rates": [{"celsius": 25, "log10_per_second": {"r²SCAN+rVV10": 1.3, "HSE06-D3(BJ)": 4.6, "rev-vdW-DF2": -2.4, "RPBE": null}, "spread_in_decades": 7.0}, {"celsius": 250, "log10_per_second": {"r²SCAN+rVV10": 5.3, "HSE06-D3(BJ)": 7.3, "rev-vdW-DF2": 3.2, "RPBE": null}, "spread_in_decades": 4.1}, {"celsius": 600, "log10_per_second": {"r²SCAN+rVV10": 7.5, "HSE06-D3(BJ)": 8.6, "rev-vdW-DF2": 6.2, "RPBE": null}, "spread_in_decades": 2.4}]}]}, "notes": ["A separate search over sites and conformers found no product of this equation alone that lies more than 0.05 eV below this path's."], "states": {"about": "All of these are r²SCAN+rVV10's, unless a key names another method. An atom's number is its place in the cell, and a bonded neighbour is any atom within about 1.3 times the sum of the covalent radii, which at a saddle can be a mere contact. Energies count from the surface before the step, with any arriving gas far away. An imaginary wavenumber is from DFT's curvature along a direction that the optimiser's model gave, so its size is roughly a lower limit. A slab's gap and edges are those of the whole thin slab at its k-points, surface states and underside included, so they aren't the material's own. Those points omit Γ, so they can overstate even the slab's gap, and serve only to compare states. Where a molecule has no bound empty level, its LUMO is a state of its box. The dipole is the whole cell's, and is positive where its positive end is on top. Bader's charges are left out where their basins were doubtful, and on a slab with covalent bonds between like atoms, where their signs can mislead. Hirshfeld's are on another scale, and are usually several times smaller. ", "in_order": [{"state": "the surface before the step", "is": "a minimum", "energy_eV": 0.0, "lengths_Å": {"Ge49–Ge41": 2.43, "Ge49–Ge42": 2.41}, "bonded_neighbours_Å": {"Ge41": "Ge49 2.43, Ge36 2.43, Ge56 2.44, Ge33 2.48", "Ge42": "Ge49 2.41, Ge37 2.43, Ge34 2.43, Ge50 2.43", "Ge49": "Br73 2.29, Br81 2.39, Ge42 2.41, Ge41 2.43"}, "hirshfeld_charges_e": {"Ge41": -0.01, "Ge42": -0.02, "Ge49": 0.14}, "gap_eV": {"r²SCAN+rVV10": 1.06, "HSE06-D3(BJ)": 1.41}, "band_edges_from_the_vacuum_eV": {"r²SCAN+rVV10": {"highest_filled": -5.96, "lowest_empty": -4.9}, "HSE06-D3(BJ)": {"highest_filled": -6.2, "lowest_empty": -4.79}}, "dipole_e_Å": -0.89}, {"state": "the path's start", "is": "a minimum", "energy_eV": 0.18, "lengths_Å": {"Ge49–Ge41": 2.52, "Ge49–Ge42": 2.41}, "other_bonds_since_the_reactants": "Ge52–Br81 parted"}, {"state": "the saddle", "is": "a saddle", "energy_eV": 0.67, "lengths_Å": {"Ge49–Ge41": 3.24, "Ge49–Ge42": 2.59}, "bonded_neighbours_Å": {"Ge41": "Ge33 2.47, Ge36 2.49, Ge56 2.50", "Ge42": "Ge50 2.44, Ge37 2.45, Ge34 2.49, Ge49 2.59", "Ge49": "Br73 2.29, Br81 2.36, Br82 2.50, Ge42 2.59"}, "hirshfeld_charges_e": {"Ge41": -0.07, "Ge42": 0.03, "Ge49": 0.22}, "gap_eV": {"r²SCAN+rVV10": 0.93, "HSE06-D3(BJ)": 1.29}, "dipole_e_Å": -0.79, "other_bonds_since_the_reactants": "Ge49–Br82 formed, and Ge52–Br81 parted"}, {"state": "the path's end", "is": "a minimum", "energy_eV": 0.11, "lengths_Å": {"Ge49–Ge41": 5.3, "Ge49–Ge42": 5.01}, "bonded_neighbours_Å": {"Ge41": "Ge36 2.47, Ge33 2.48, Ge56 2.59", "Ge42": "Ge37 2.47, Ge34 2.48, Ge50 2.59", "Ge49": "Br81 2.34, Br73 2.35"}, "hirshfeld_charges_e": {"Ge41": 0.03, "Ge42": 0.03, "Ge49": 0.24}, "gap_eV": {"r²SCAN+rVV10": 0.41, "HSE06-D3(BJ)": 0.69}, "dipole_e_Å": -1.22, "other_bonds_since_the_reactants": "Ge52–Br81 parted"}, {"state": "the surface after the step", "is": "a minimum", "bonded_neighbours_Å": {"Ge41": "Ge36 2.47, Ge33 2.48, Ge56 2.59, Ge42 3.04", "Ge42": "Ge37 2.47, Ge34 2.48, Ge50 2.60, Ge41 3.04"}, "hirshfeld_charges_e": {"Ge41": 0.03, "Ge42": 0.03}, "gap_eV": {"r²SCAN+rVV10": 0.41, "HSE06-D3(BJ)": 0.7}, "band_edges_from_the_vacuum_eV": {"r²SCAN+rVV10": {"highest_filled": -6.14, "lowest_empty": -5.73}, "HSE06-D3(BJ)": {"highest_filled": -6.38, "lowest_empty": -5.68}}, "dipole_e_Å": -0.91, "other_bonds_since_the_reactants": "Ge41–Ge42 formed"}, {"state": "the leaving gas", "is": "a molecule of GeBr₂", "bonded_neighbours_Å": {"Ge49": "Br73 2.34, Br81 2.34"}, "hirshfeld_charges_e": {"Ge49": 0.31}, "homo_lumo_gap_eV": {"r²SCAN+rVV10": 3.19, "HSE06-D3(BJ)": 3.88}}]}, "structures": {"about": "Positions in Å of the reacting groups and the atoms that hold them, with the vacuum along +z. The minima and saddles are r²SCAN+rVV10's. The slab is periodic in its plane, so two bonded atoms may be printed a cell apart.", "the path's start": "Ge33 2.89 5.62 12.77; Ge34 5.61 8.56 12.63; Ge36 5.71 2.78 12.50; Ge37 8.43 5.70 12.50; Ge41 4.46 4.15 14.08; Ge42 7.17 7.23 13.94; Ge49 5.99 5.68 15.37; Ge50 9.06 8.09 15.29; Ge56 3.40 2.31 15.31; Br73 4.38 6.64 16.67; Br81 7.77 5.67 16.99; Br82 6.35 2.82 16.99", "the saddle": "Ge33 2.85 5.56 12.73; Ge34 5.61 8.48 12.73; Ge36 5.63 2.91 12.59; Ge37 8.43 5.63 12.50; Ge41 4.55 4.49 14.18; Ge42 7.20 7.08 14.04; Ge49 6.49 6.00 16.29; Ge50 9.05 8.18 15.18; Ge56 3.40 2.51 15.19; Br73 4.48 6.15 17.38; Br81 8.12 6.26 17.98; Br82 6.61 3.53 16.68", "the path's end": "Ge33 2.85 5.65 12.68; Ge34 5.66 8.46 12.69; Ge36 5.69 2.92 12.49; Ge37 8.40 5.62 12.50; Ge41 4.61 4.53 14.02; Ge42 6.78 6.69 14.03; Ge49 5.71 6.29 18.91; Ge50 8.78 7.77 15.27; Ge56 3.54 2.54 15.28; Br73 3.77 5.85 20.17; Br81 7.39 5.96 20.51; Br82 7.05 4.27 16.68"}, "notes_on_the_results": {"doubts": ["The layer is crowded, with a Br of the reacting atom 3.09 Å from another atom's, and the energies include that strain or its relief.", "By the path's start, Ge52–Br81 parted too. The equation doesn't show that, and the energies include it.", "Another proposed path, which might be lower, came to nothing in DFT. What was to leave only moved into another bond.", "Before the step Br81 bridges the reacting atom and another, which the site's formula doesn't show."]}, "run_times": ["r²SCAN+rVV10 relaxation in VASP, with the learned potential PET-MAD choosing the steps (80 atoms): 640 s on 16 vCPUs (AMD EPYC).", "r²SCAN+rVV10 single point in VASP, after a rough start in RPBE, 16 runs (79 to 82 atoms): 353 to 3,858 s each on 32 vCPUs (AMD EPYC, Intel Xeon).", "search for the lowest product with the learned potential PET-MAD and D3(BJ), 2 runs (82 atoms): 91 to 134 s each on 16 vCPUs (Intel Xeon).", "r²SCAN+rVV10 relaxation in VASP, with the learned potential PET-MAD choosing the steps, 11 runs (79 to 82 atoms): 377 to 1,332 s each on 32 vCPUs (AMD EPYC, Intel Xeon).", "r²SCAN+rVV10 relaxation of a molecule in VASP, with the learned potential PET-MAD choosing the steps, 2 runs (2 to 3 atoms): 149 to 223 s each on 8 vCPUs (AMD EPYC, Intel Xeon).", "r²SCAN+rVV10 single point of a molecule in VASP, after a rough start in RPBE, 2 runs (2 to 3 atoms): 199 to 228 s each on 8 vCPUs (AMD EPYC, Intel Xeon).", "relaxations with the learned potential PET-MAD and D3(BJ) (82 atoms): 198 s on 8 vCPUs (AMD EPYC).", "search for the step's paths with the learned potential PET-MAD and D3(BJ) (82 atoms): 1,152 s on 16 vCPUs (Intel Xeon).", "starts for a second search with the learned potential PET-MAD and D3(BJ) (82 atoms): 178 s on 8 vCPUs (Intel Xeon).", "searches for saddles and their ends with a learned potential, and not DFT (82 atoms): 82 s on one shared H100.", "single points on a second search's paths with the learned potential PET-MAD and D3(BJ) (82 atoms): 41 s on 4 vCPUs (Intel Xeon).", "r²SCAN+rVV10 search for saddles and their ends in VASP, with the learned potential PET-MAD choosing the steps (82 atoms): 30,838 s on 32 vCPUs (AMD EPYC).", "first guesses at the step's saddles with the learned potential PET-MAD and D3(BJ) (82 atoms): 293 s on 16 vCPUs (AMD EPYC).", "relaxations with a learned potential, and not DFT (79 atoms): 3 s on one shared H100.", "checks of the proposed structures with the learned potential PET-MAD and D3(BJ) (82 atoms): 30 s on 8 vCPUs (AMD EPYC).", "rev-vdW-DF2 single point of a molecule in VASP, after a rough start in RPBE (3 atoms): 110 s on 8 vCPUs (AMD EPYC).", "RPBE single point of a molecule in VASP, after a rough start in RPBE (3 atoms): 66 s on 8 vCPUs (AMD EPYC).", "HSE06-D3(BJ) single point of a molecule in VASP, after a rough start in RPBE (3 atoms): 89 s on 8 vCPUs (AMD EPYC).", "rev-vdW-DF2 single point in VASP, after a rough start in RPBE, 4 runs (79 to 82 atoms): 729 to 1,706 s each on 16 vCPUs (AMD EPYC, Intel Xeon).", "RPBE single point in VASP, after a rough start in RPBE, 4 runs (79 to 82 atoms): 307 to 924 s each on 16 vCPUs (AMD EPYC, Intel Xeon).", "HSE06-D3(BJ) single point in VASP, after a rough start in RPBE, 4 runs (79 to 82 atoms): 1,069 to 3,638 s each on 32 vCPUs (AMD EPYC).", "r²SCAN+rVV10 force constants by finite differences in VASP, 4 runs (79 to 82 atoms): 5,676 to 10,856 s each on 32 vCPUs (AMD EPYC, Intel Xeon).", "r²SCAN+rVV10 force constants by finite differences in VASP (3 atoms): 832 s on 8 vCPUs (AMD EPYC)."]}